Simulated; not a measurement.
{"formula": "Y5Ru2", "space_group": "C2/c", "property": "dilute substitutional solute", "of": {"solute": "Se"}, "method": {"name": "r²SCAN supercell, relaxed in a fixed cell and corrected for its strain", "program": "dft", "known_error": "In pure non-magnetic metals, plain r²SCAN missed 22 measured heats of solution by 0.13 eV on average and up to 0.5, 32 changes of volume by 0.6 Å³ and up to 3.8, with transition metals' the worst, and 18 bindings with a vacancy by 0.07 eV and up to 0.2, and all three heats at saturation were 0.3 to 0.7 eV too high; no compound was checked."}, "notes": ["One atom of Se took the place of one of Ru or Y in a supercell of 56 atoms that repeats every 9.7 Å, and the atoms were relaxed in the fixed cell. Each of four unlike sites was calculated.", "An element's sites are numbered in the order in which the structure lists them."], "caution": "Some of these results are doubtful; see the notes after them.", "values": {"replaces": "Ru", "heat_of_solution_from_its_element_eV": -3.47, "chemical_potential_of_the_replaced_atom_for_that_heat_from_its_element_eV": -0.91, "heat_of_solution_at_saturation_eV": 0.5, "change_of_volume_Å3_per_solute_atom": 7.9}, "structure": {"cell": {"a": 15.847, "b": 6.387, "c": 7.271, "beta": 97.19}, "sites": [["Y", "4e", 0, 0.0766, 0.25], ["Y", "8f", 0.0935, 0.3905, 0.9114], ["Y", "8f", 0.2156, 0.0759, 0.3154], ["Ru", "8f", 0.1113, 0.2164, 0.5767]], "relaxed_in": "r²SCAN", "starting_structure": "a calculated one from the Materials Project"}, "ground_state": {"method": "r²SCAN", "program": "dft", "energy_above_hull_meV_per_atom": 0, "magnetic_order": "none"}, "notes_on_the_results": {"notes": ["Its heat of solution on Ru is −3.47 eV, counted from trigonal Se (space group P3_121), so dissolving it gives off heat. That is for the growth of the host that favours the solute most, with a chemical potential, counted from the element at 0 K, of −0.91 eV for Ru, in equilibrium with solid Y₃Ru from the Materials Project. The heat would be −1.06 eV on Y3, −0.81 eV on Y2 and −0.56 eV on Y1, in the growth that favours each. So those differences needn't be site preferences. The Se prefers the site of Ru to that of Y3 by 2.59 eV where the host is grown poorest in Ru, and the site of Ru to that of Y3 by 1.97 eV where it is poorest in Y. At saturation the heat on Ru is 0.50 eV, with chemical potentials, counted from the elements at 0 K, of −3.97 eV for Se and −0.91 eV for Ru, in equilibrium with solid Y₃Ru from the Materials Project and solid Y₆RuSe₅ from Alexandria. That heat depends on how stable solid Y₆RuSe₅ really is, for which only a predicted structure was used. The higher the heat at saturation, the less dissolves.", "With the Se on Ru, relaxing moves the nearest atoms: 7 Y by 0.06 to 0.20 Å outwards. The Se ends 0.10 Å off the site, and as nearest neighbours has 7 Y at 2.87 to 3.16 Å. By the cell's stress and the host's bulk modulus, each atom of Se would swell the crystal by 7.9 Å³, or 30% of a mean atom's volume. This state has no moments, and no run started with one on the solute.", "On Y3 the Se would change the volume by −3.6 Å³, ends 1.36 Å off the site, and has 2 Ru at 2.75 to 3.23 Å and 4 Y at 2.90 to 3.00 Å. On Y2 it would change the volume by −11.2 Å³, ends 0.75 Å off the site, and has 2 Ru at 2.60 to 2.78 Å and 1 Y at 3.02 Å. On Y1 it would change the volume by −7.5 Å³, ends 0.72 Å off the site, and has 2 Ru at 2.60 Å and 1 Y at 3.09 Å.", "No site between the atoms was calculated. Each cell was relaxed again after the Se had been pushed 0.3 Å off its place, so that no symmetry could hold it. That lowered the cell's energy by 0.10 eV for the lone Se on Y1, and the results above are for that form. A lower form may still have been missed. Zero-point motion and the entropy of vibrations are left out."]}, "run_times": {"this_property": ["Choice of a supercell: 3 s on 16 vCPUs (AMD EPYC).", "r²SCAN single point, 13 runs: from 60 s (14 atoms, 432 k-points) to 6.3 min (56 atoms, 108 k-points) on 16 vCPUs, summing to 54 min.", "r²SCAN relaxation in a fixed cell, 13 runs (56 atoms, 16 k-points): from 50 s (4 steps) to 5.2 min (14 steps) on 16 vCPUs, summing to 31 min.", "Together these used 23 vCPU-hours.", "Its runs, timed or not, include those on the perfect crystal, but not any shared ones behind its elements' energies and its competing phases."]}}